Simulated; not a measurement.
{"formula": "Ce6Mg23Ge", "space_group": "Fm-3m", "property": "electric field gradients and quadrupole couplings", "method": {"name": "r²SCAN", "program": "dft", "known_error": "In our tests on 74 crystals, none a known magnet or with a U, 83 quadrupole couplings lay typically 10% from the measured ones, but small ones can be far off, and in four salts with nearly degenerate d orbitals Fe's Mössbauer splittings were mostly 1.6 to 3 times too large."}, "notes": ["The gradients are for atoms at rest. Vzz is the tensor's principal value of largest size. A coupling is the size of eQVzz/h, for the isotope's tabulated quadrupole moment Q (Stone, IAEA, INDC(NDS)-0833, 2021). A site's number counts its element's sites in the structure's order.", "Spin–orbit coupling is left out, which can move the gradients at and beside Ce. In our tests it moved some heavy elements' by next to nothing, and Bi's in Bi₂Se₃ by over half.", "The remaining notes are on the crystal's structure and ground state.", "r²SCAN leaves the 4f electron of trivalent Ce at the Fermi level, which can make an insulator a metal. A partly filled 4f shell has several states in r²SCAN, and a calculation can end in one that is up to 0.1 eV per atom above the lowest.", "r²SCAN can give a metal moments that are too large, or that the real one lacks, and can choose the wrong order."], "caution": "Some of these results are doubtful; see the notes after them.", "values": {"sites": {"Ce": {"Vzz_1e21_V_per_m2": null}, "Mg1": {"Vzz_1e21_V_per_m2": 0.0}, "Mg2": {"Vzz_1e21_V_per_m2": -0.55, "asymmetry": 0.29, "Vzz_axis": "along ⟨110⟩", "isotope": "25Mg", "quadrupole_coupling_size_MHz": 2.67, "highest_NQR_line_MHz": 0.787}, "Mg3": {"Vzz_1e21_V_per_m2": -0.22, "asymmetry": 0.02, "Vzz_axis": "along ⟨111⟩ (towards a neighbouring Mg)", "isotope": "25Mg", "quadrupole_coupling_size_MHz": 1.06, "highest_NQR_line_MHz": 0.319}, "Mg4": {"Vzz_1e21_V_per_m2": 0.09, "asymmetry": 0.11, "Vzz_axis": "at 79° to its shortest bond (to Mg)", "isotope": "25Mg", "quadrupole_coupling_size_MHz": 0.444, "highest_NQR_line_MHz": 0.133}, "Ge": {"Vzz_1e21_V_per_m2": 0.01}}}, "structure": {"cell": {"a": 14.582}, "sites": [["Ce", "24e", 0.2947, 0, 0], ["Mg", "4a", 0, 0, 0], ["Mg", "24d", 0, 0.25, 0.25], ["Mg", "32f", 0.1222, 0.1222, 0.1222], ["Mg", "32f", 0.3284, 0.3284, 0.3284], ["Ge", "4b", 0.5, 0.5, 0.5]], "relaxed_in": "r²SCAN", "starting_structure": "a measured one from the Crystallography Open Database"}, "ground_state": {"method": "r²SCAN", "program": "dft", "energy_above_hull_meV_per_atom": 0, "magnetic_order": "ferrimagnetic", "kind_of_order_is_decided_in_this_method": false}, "notes_on_the_results": {"notes": ["In 10²¹ V/m², Vzz comes out as −0.67 (asymmetry 0.25) at Ce. That isn't given as a value, since the f shell may be partly filled, and this calculation can't be relied on for which of its orbitals are filled.", "At Mg4, a coarser mesh of k-points changes the gradient by 23%.", "At Ge, a coarser mesh of k-points may change the gradient by up to a quarter, or by 0.04 × 10²¹ V/m² where it is small.", "At Ge the asymmetry comes out as 0.00, and 73Ge's coupling and highest NQR line as 0.063 and 0.011 MHz. Only Vzz is given as a value, and it shows only that the gradient is near zero, since in a metal so small a one may be mostly the k-mesh's noise.", "The gradients are those of the magnetic state, whose order, uneven filling of the orbitals or slight distortion can give a site a gradient or an asymmetry that the structure's symmetry forbids. Where it makes a site's atoms differ, the largest is given. Vzz runs from −0.55 to −0.51 at Mg2 and from −0.67 to −0.50 at Ce. An NQR line leaves out the hyperfine field of that order, which would split it.", "The remaining notes are on the crystal's structure and ground state.", "The magnetic order is undecided, since the lowest states are too close to rank with confidence."]}, "run_times": {"this_property": ["r²SCAN single point with electric field gradients, 2 runs (30 atoms, spin-polarised): 88 s (4×4×4 k-mesh) and 1.8 min (5×5×5 k-mesh) on 16 vCPUs (AMD EPYC)."]}}